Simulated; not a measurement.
{"formula": "MgMnBr6", "space_group": "P-31m", "property": "electric field gradients and quadrupole couplings", "method": {"name": "r²SCAN+U+rVV10 (U = 1.7 eV on Mn)", "program": "dft", "known_error": "In our tests on 74 crystals, none a known magnet or with a U, 83 quadrupole couplings lay typically 10% from the measured ones, but small ones can be far off, and in four salts with nearly degenerate d orbitals Fe's Mössbauer splittings were mostly 1.6 to 3 times too large."}, "notes": ["The gradients are for atoms at rest. Vzz is the tensor's principal value of largest size. A coupling is the size of eQVzz/h, for the isotope's tabulated quadrupole moment Q (Stone, IAEA, INDC(NDS)-0833, 2021).", "The gradients are those of the magnetic state, whose order, uneven filling of the orbitals or slight distortion can give a site a gradient or an asymmetry that the structure's symmetry forbids. Where it makes a site's atoms differ, the largest is given. An NQR line leaves out the hyperfine field of that order, which would split it.", "The remaining notes are on the crystal's structure and ground state.", "In our tests on five chlorides and bromides, the gap in r²SCAN with a U was up to 1.5 eV too narrow.", "r²SCAN+U+rVV10 can choose the wrong magnetic order, or give one to a crystal that really has none."], "caution": "The crystal's structure or ground state is in some doubt; see the notes after the results.", "structure": {"cell": {"a": 6.443, "c": 6.381}, "sites": [["Mg", "1a", 0, 0, 0], ["Mn", "1b", 0, 0, 0.5], ["Br", "6k", 0.3108, 0, 0.2697]], "relaxed_in": "r²SCAN+U+rVV10 (U = 1.7 eV on Mn)", "starting_structure": "a calculated one from the Alexandria database"}, "values": {"sites": {"Mg": {"Vzz_1e21_V_per_m2": -0.38, "asymmetry": 0.0, "isotope": "25Mg", "quadrupole_coupling_size_MHz": 1.84, "highest_NQR_line_MHz": 0.552}, "Mn": {"Vzz_1e21_V_per_m2": 0.046, "asymmetry": 0.03, "isotope": "55Mn", "quadrupole_coupling_size_MHz": 0.37, "highest_NQR_line_MHz": 0.111}, "Br": {"Vzz_1e21_V_per_m2": 40.4, "asymmetry": 0.47, "Vzz_axis": "towards a neighbouring Mn", "isotope": "79Br", "quadrupole_coupling_size_MHz": 302, "highest_NQR_line_MHz": 156}}}, "ground_state": {"method": "r²SCAN+U+rVV10", "program": "dft", "energy_above_hull_meV_per_atom": 131, "magnetic_order": "ferromagnetic"}, "notes_on_the_results": {"notes": ["By Löwdin's projections, Br's p orbital along the axis of Vzz holds 1.58 electrons, and the two across it 1.92 each on average. These counts move charge from anions to cations, so they compare only between sites with like neighbours, and to about 0.03 electron. In our tests such counts followed large changes of a gradient, but not always those of about 10%.", "The remaining notes are on the crystal's structure and ground state.", "The crystal's relaxation began in space group C2/m with 8 atoms in the primitive cell, and ended within 0.03 Å of the higher symmetry of space group P-31m.", "The electrons with a U may settle in several states, and this is the lowest that a search found in this cell."]}, "run_times": {"this_property": ["r²SCAN+U+rVV10 single point with electric field gradients (8 atoms, 192 k-points, spin-polarised): 22 s on 16 vCPUs (Intel Xeon).", "r²SCAN+U+rVV10 single point (8 atoms, 192 k-points, spin-polarised): 26 s on 16 vCPUs (Intel Xeon).", "Together these used 13 vCPU-minutes."]}}